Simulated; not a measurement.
{"material": "amorphous SiO₂/largely crystalline HfO₂ with an oxide layer of 75% Ge and 25% Ca", "family": "dipole layers between amorphous silica and largely crystalline hafnia", "design": {"dopant": "Ge", "codopant": "Ca", "share": 25}, "added_cations_1e14_per_cm2": {"Ca": 1.81, "Ge": 5.44}, "method": "Learned potentials made this structure. NEP89 quenched the two films, and PET-MAD relaxed them, and then, with every mass set to 25 u, melted the middle of the stack at 5000 K, held it at 3200 K for 4.5 ps, cooled it to 1400 K in 9 ps and then to 100 K, and relaxed it. r²SCAN at 500 eV (PAW, Γ point, dipole correction) then relaxed it for up to 12 steps, towards 0.12 eV/Å. Atoms tagged 0 stayed where the potentials put them, and those tagged 2 moved as one body. The undoped stacks' and crystalline oxides' values were calculated beforehand in the DFT code, with the same PAW files. A threshold shift is the vacuum step of a blank, which is the same stack with a layer of HfO₂, less this stack's.", "check_against_measurements": "This method missed its check: for six elements, differences between mean shifts were 0.32 V off, where 0.25 was allowed and predicting no change gives 0.44. That supports a large change's direction, and not its size. The other quantities are unchecked. No measured shift was compared for Ca. No measured shift was compared for Ge.", "limits": "There is no silicon channel, gate metal or fixed charge, and the layer was put at the interface by hand. The potentials have no explicit long-range electrostatics. PET-MAD's energies favour large dipoles more than r²SCAN's do, so it probably exaggerates differences between layers. The slab's free faces can set its gap. The melt's height is fixed by an assumed volume for each oxide, which the added thickness mostly repeats.", "note": "This is one small glass. Its step scatters from glass to glass by 0.6 to 1.2 V, depending on the layer, so only the mean of many is a prediction. A state's shares are as the DFT code divides it among the atoms, and another division would give other shares.", "zero_of_the_shifts": "The blank only adds HfO₂ to HfO₂, which should shift nothing, yet its vacuum step lies 0.26 ± 0.05 V from that of the stack with no layer, for an unknown cause. So the zero of these shifts is unsure by about that much, and those from the blank were mostly more negative than the measured ones. This layer's mean shift is negative from the blank and positive from the stack with no layer, so the calculation doesn't show which way it moves a threshold.", "threshold_shift_of_all_cells_V": {"mean": -0.26, "standard_error": 0.087, "cells": 128, "mean_from_the_stack_with_no_layer": 0.005}, "r2SCAN": {"vacuum_step_hafnia_less_silica_eV": -1.435, "slab_gap_eV": 4.168, "highest_filled_state_shares": {"Si": 0.0, "O": 0.95, "Hf": 0.04, "Ge": 0.01, "Ca": 0.0}, "lowest_empty_state_shares": {"Si": 0.02, "O": 0.56, "Hf": 0.28, "Ge": 0.12, "Ca": 0.02}, "threshold_shift_V": -0.482, "largest_force_left_eV_per_angstrom": 0.112, "dopants": {"Ca": {"effective_coordination_number": 4.33, "oxygen_bond_angstrom": 2.308, "share_of_its_oxygens_on_Si": 0.6, "share_of_its_oxygens_on_Hf": 0.5}, "Ge": {"effective_coordination_number": 4.1, "oxygen_bond_angstrom": 1.761, "share_of_its_oxygens_on_Si": 0.27, "share_of_its_oxygens_on_Hf": 0.64}}, "Si_O_Si_bridges": 43, "oxygens_on_one_Si": 10, "O_O_bonds": 0}, "structure_from_the_learned_potentials": {"cell_angstrom": [10.5, 10.5, 29.0], "elements": "Si Si O O Si O Si O O O O O Si O O O Si O O O O Si O O Si O O O O O Si O O O O O O Si O O Si O O O Si O O O O O O Si O Si O O O Si O Si Si O Si Si Si Si Si O Si O Si O O O O Hf O Hf O O Hf O O Hf Hf Hf O Hf Hf O Hf O O O O O O O O Hf Hf O O O Hf Hf O Hf O O O O O Hf O O Hf Hf O O O Hf O O O O O Hf O O O Hf Hf O O O O Hf Hf Hf O O O O O O O O Ge Ca O O O O Ge O Ge O Ge O O Ge Ca O O Ge", "tags": "1110110010101001010011110011100110001110111001110010000001111010000001102221222211111211211112222121222122122211211222111121112111222122112121211111111111111111111111", "positions_angstrom": [[8.757, 5.929, 12.848], [0.836, 5.188, 11.537], [9.257, 7.479, 13.134], [8.092, 8.083, 7.837], [0.216, 2.816, 9.249], [6.166, 6.927, 10.06], [3.524, 4.917, 7.862], [3.116, 3.634, 6.918], [1.689, 8.862, 9.755], [4.098, 6.416, 5.37], [4.178, 2.797, 11.466], [0.769, 2.7, 5.941], [0.447, 8.317, 10.667], [2.774, 8.664, 6.34], [2.64, 6.227, 7.503], [7.487, 1.47, 9.895], [5.498, 5.743, 6.003], [0.485, 4.176, 10.232], [1.29, 6.825, 5.415], [4.812, 10.078, 5.934], [7.882, 8.837, 15.24], [4.747, 3.466, 10.081], [9.541, 7.913, 9.944], [3.336, 0.38, 10.712], [6.309, 0.128, 6.129], [5.06, 5.32, 7.509], [5.989, 9.789, 16.803], [2.277, 4.837, 12.207], [3.603, 4.417, 9.411], [6.863, 2.955, 7.572], [2.055, 2.389, 6.898], [5.112, 2.158, 9.184], [10.463, 1.672, 12.858], [10.346, 6.828, 7.756], [1.585, 2.335, 8.456], [8.13, 5.674, 8.85], [0.144, 9.689, 11.555], [7.068, 0.372, 11.013], [3.406, 0.725, 13.144], [6.619, 6.899, 5.947], [10.024, 0.727, 11.64], [10.247, 1.578, 10.232], [4.178, 8.442, 10.358], [3.594, 10.123, 8.37], [2.75, 7.057, 6.11], [8.015, 5.746, 11.44], [6.138, 4.304, 10.259], [6.644, 9.494, 10.323], [6.418, 1.572, 5.369], [9.166, 7.465, 5.515], [8.392, 0.353, 11.962], [3.431, 10.082, 6.763], [10.021, 4.987, 6.004], [7.791, 7.989, 6.229], [2.642, 0.963, 6.399], [6.151, 4.342, 5.395], [6.517, 0.387, 7.714], [6.965, 8.552, 16.588], [7.681, 5.616, 14.018], [3.162, 9.551, 9.805], [4.175, 1.193, 11.807], [9.66, 3.036, 7.925], [7.078, 5.616, 10.133], [9.029, 7.041, 8.676], [10.364, 6.546, 6.145], [6.956, 3.012, 5.939], [6.589, 1.735, 8.599], [8.534, 3.008, 5.542], [9.867, 3.431, 6.35], [0.884, 6.816, 11.236], [5.708, 8.253, 10.873], [7.341, 9.453, 5.676], [5.948, 7.274, 23.624], [8.34, 9.023, 21.617], [3.14, 0.274, 23.572], [0.997, 1.869, 19.578], [5.619, 2.024, 21.813], [9.757, 0.27, 22.102], [5.948, 0.274, 23.625], [3.091, 9.025, 21.615], [9.703, 7.254, 17.889], [5.402, 1.437, 17.943], [2.34, 3.467, 19.395], [8.649, 9.44, 19.536], [1.4, 5.798, 16.239], [7.092, 9.023, 23.202], [9.82, 0.443, 20.05], [6.324, 2.007, 19.811], [4.506, 7.274, 22.098], [3.611, 0.62, 15.801], [2.26, 8.69, 18.914], [9.565, 7.582, 19.853], [5.275, 5.999, 18.786], [5.619, 5.523, 21.812], [3.09, 2.025, 21.615], [0.698, 0.271, 23.628], [3.09, 5.527, 21.616], [6.217, 7.128, 16.279], [8.388, 3.775, 23.576], [9.202, 3.766, 17.946], [1.844, 5.521, 23.203], [5.948, 3.775, 23.626], [0.369, 9.022, 21.815], [9.079, 1.142, 15.571], [7.093, 5.523, 23.203], [1.843, 2.022, 23.203], [0.135, 5.41, 18.061], [7.093, 2.023, 23.203], [0.698, 3.772, 23.631], [3.139, 3.774, 23.571], [1.787, 7.151, 20.018], [2.61, 5.527, 17.899], [8.34, 2.025, 21.618], [4.133, 4.32, 18.306], [1.272, 7.777, 17.412], [3.14, 7.274, 23.574], [9.756, 7.272, 22.103], [4.507, 3.775, 22.098], [9.947, 6.82, 15.805], [10.294, 3.736, 19.963], [8.501, 3.683, 16.058], [1.374, 5.225, 19.713], [0.368, 5.522, 21.816], [1.102, 1.428, 15.209], [4.721, 0.488, 20.039], [7.709, 2.985, 18.872], [0.368, 2.022, 21.818], [0.028, 0.298, 16.527], [5.001, 3.502, 19.946], [6.969, 10.457, 19.28], [0.7, 7.272, 23.628], [1.845, 9.02, 23.202], [9.756, 3.771, 22.104], [8.036, 2.82, 13.691], [8.389, 7.274, 23.577], [8.389, 0.272, 23.575], [1.737, 0.153, 18.831], [6.853, 3.91, 14.852], [4.508, 0.275, 22.1], [9.903, 2.753, 14.554], [5.618, 9.025, 21.812], [4.183, 8.811, 18.513], [8.34, 5.526, 21.618], [0.543, 4.205, 15.502], [2.79, 5.969, 14.786], [10.485, 2.072, 17.837], [5.8, 0.819, 11.982], [5.823, 8.184, 12.449], [9.513, 8.142, 14.73], [7.318, 0.632, 14.171], [10.127, 4.99, 12.697], [8.196, 5.687, 17.942], [9.781, 9.424, 17.802], [5.042, 4.776, 13.701], [4.702, 1.853, 16.4], [3.629, 3.12, 16.835], [5.3, 10.156, 18.532], [2.899, 3.118, 14.246], [2.688, 1.449, 14.542], [0.119, 9.407, 15.004], [5.876, 4.482, 16.734], [6.496, 5.9, 17.597], [5.574, 6.903, 14.085], [5.882, 2.103, 15.152], [7.724, 8.178, 17.967], [3.282, 4.676, 13.665]]}, "structure_after_r2SCAN": {"cell_angstrom": [10.5, 10.5, 29.0], "elements": "Si Si O O Si O Si O O O O O Si O O O Si O O O O Si O O Si O O O O O Si O O O O O O Si O O Si O O O Si O O O O O O Si O Si O O O Si O Si Si O Si Si Si Si Si O Si O Si O O O O Hf O Hf O O Hf O O Hf Hf Hf O Hf Hf O Hf O O O O O O O O Hf Hf O O O Hf Hf O Hf O O O O O Hf O O Hf Hf O O O Hf O O O O O Hf O O O Hf Hf O O O O Hf Hf Hf O O O O O O O O Ge Ca O O O O Ge O Ge O Ge O O Ge Ca O O Ge", "tags": "1110110010101001010011110011100110001110111001110010000001111010000001102221222211111211211112222121222122122211211222111121112111222122112121211111111111111111111111", "positions_angstrom": [[8.75, 5.785, 12.808], [0.848, 5.134, 11.494], [9.203, 7.342, 13.105], [8.092, 8.083, 7.837], [0.209, 2.782, 9.238], [6.128, 6.865, 10.059], [3.524, 4.917, 7.862], [3.116, 3.634, 6.918], [1.706, 8.8, 9.712], [4.098, 6.416, 5.37], [4.18, 2.742, 11.451], [0.769, 2.7, 5.941], [0.473, 8.256, 10.638], [2.774, 8.664, 6.34], [2.64, 6.227, 7.503], [7.503, 1.446, 9.874], [5.498, 5.743, 6.003], [0.475, 4.136, 10.197], [1.29, 6.825, 5.415], [4.812, 10.078, 5.934], [7.864, 8.604, 15.222], [4.731, 3.428, 10.067], [9.544, 7.89, 9.946], [3.266, 0.368, 10.702], [6.309, 0.128, 6.129], [5.06, 5.32, 7.509], [5.908, 9.529, 16.715], [2.309, 4.807, 12.12], [3.6, 4.398, 9.404], [6.863, 2.955, 7.572], [2.055, 2.389, 6.898], [5.1, 2.125, 9.165], [10.523, 1.515, 12.84], [10.346, 6.828, 7.756], [1.585, 2.335, 8.456], [8.13, 5.674, 8.85], [0.191, 9.613, 11.534], [7.1, 0.31, 10.958], [3.538, 0.609, 13.14], [6.619, 6.899, 5.947], [10.055, 0.638, 11.595], [10.259, 1.522, 10.203], [4.199, 8.462, 10.362], [3.594, 10.123, 8.37], [2.75, 7.057, 6.11], [8.009, 5.65, 11.401], [6.129, 4.253, 10.237], [6.696, 9.41, 10.302], [6.418, 1.572, 5.369], [9.166, 7.465, 5.515], [8.428, 0.253, 11.893], [3.431, 10.082, 6.763], [10.021, 4.987, 6.004], [7.791, 7.989, 6.229], [2.642, 0.963, 6.399], [6.151, 4.342, 5.395], [6.517, 0.387, 7.714], [6.884, 8.29, 16.504], [7.663, 5.386, 13.944], [3.154, 9.534, 9.795], [4.193, 1.13, 11.767], [9.66, 3.036, 7.925], [7.064, 5.571, 10.106], [9.029, 7.041, 8.676], [10.364, 6.546, 6.145], [6.956, 3.012, 5.939], [6.589, 1.735, 8.599], [8.534, 3.008, 5.542], [9.867, 3.431, 6.35], [0.9, 6.76, 11.194], [5.721, 8.21, 10.866], [7.341, 9.453, 5.676], [5.836, 6.955, 23.493], [8.228, 8.704, 21.486], [3.028, -0.046, 23.44], [0.909, 1.595, 19.456], [5.507, 1.705, 21.682], [9.645, -0.049, 21.971], [5.835, -0.045, 23.493], [2.979, 8.706, 21.483], [9.59, 6.938, 17.801], [5.343, 1.19, 17.846], [2.27, 3.143, 19.251], [8.535, 9.128, 19.42], [1.362, 5.551, 16.177], [6.98, 8.704, 23.07], [9.741, 0.114, 19.92], [6.27, 1.726, 19.703], [4.394, 6.955, 21.966], [3.592, 0.383, 15.72], [2.163, 8.406, 18.796], [9.454, 7.274, 19.761], [5.189, 5.702, 18.665], [5.507, 5.204, 21.681], [2.978, 1.706, 21.484], [0.586, -0.049, 23.496], [2.978, 5.208, 21.484], [6.133, 6.874, 16.153], [8.276, 3.456, 23.445], [9.139, 3.505, 17.85], [1.731, 5.202, 23.071], [5.835, 3.456, 23.495], [0.256, 8.703, 21.683], [9.105, 0.844, 15.568], [6.981, 5.204, 23.071], [1.731, 1.702, 23.071], [0.062, 5.141, 18.01], [6.98, 1.704, 23.071], [0.586, 3.453, 23.499], [3.026, 3.454, 23.439], [1.697, 6.858, 19.891], [2.553, 5.224, 17.825], [8.228, 1.706, 21.487], [4.079, 4.012, 18.158], [1.227, 7.493, 17.31], [3.028, 6.955, 23.442], [9.644, 6.952, 21.971], [4.395, 3.456, 21.967], [9.889, 6.547, 15.727], [10.241, 3.415, 19.862], [8.448, 3.398, 15.984], [1.324, 4.928, 19.623], [0.256, 5.202, 21.684], [1.106, 1.135, 15.218], [4.573, 0.187, 19.906], [7.638, 2.727, 18.788], [0.255, 1.703, 21.686], [0.078, -0.016, 16.562], [4.919, 3.2, 19.819], [6.86, 10.171, 19.193], [0.588, 6.952, 23.496], [1.732, 8.701, 23.07], [9.644, 3.452, 21.972], [8.073, 2.55, 13.635], [8.277, 6.955, 23.446], [8.277, -0.047, 23.444], [1.538, -0.135, 18.507], [6.86, 3.648, 14.737], [4.395, -0.044, 21.968], [9.915, 2.451, 14.586], [5.506, 8.705, 21.68], [4.079, 8.531, 18.376], [8.228, 5.207, 21.486], [0.484, 3.939, 15.549], [2.757, 5.707, 14.748], [10.403, 1.827, 17.743], [5.812, 0.745, 11.888], [5.825, 8.095, 12.445], [9.499, 7.931, 14.714], [7.38, 0.357, 14.13], [10.149, 4.918, 12.64], [8.108, 5.409, 17.822], [9.657, 9.072, 17.689], [4.982, 4.489, 13.67], [4.719, 1.596, 16.27], [3.624, 2.896, 16.591], [5.194, 9.888, 18.419], [2.545, 2.909, 13.992], [2.656, 1.26, 14.485], [0.152, 9.146, 14.986], [5.846, 4.204, 16.613], [6.41, 5.639, 17.47], [5.489, 6.662, 13.958], [5.906, 1.827, 15.038], [7.586, 7.866, 17.902], [3.224, 4.431, 13.595]]}, "run_times": ["melt and quench of 2 cells with the learned potential PET-MAD, 64 runs (166 atoms): 2,285 to 4,811 s each on 4 vCPUs (AMD EPYC, Intel Xeon).", "r²SCAN relaxation, 128 runs (166 atoms): 95 to 694 s each on 16 vCPUs (AMD EPYC, Intel Xeon).", "HSE06 single point, 4 runs (166 atoms): 393 to 558 s each on 16 vCPUs (AMD EPYC)."]}